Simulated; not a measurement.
{"formula": "W2MoTe2Se2S2", "space_group": "P3m1", "property": "dielectric response", "method": {"name": "r²SCAN perturbation theory for the field, and r²SCAN+rVV10 finite displacements for the vibrations, at 0 K", "program": "dft", "known_error": "In our tests against measurements, in r²SCAN, electronic permittivities were typically 5% off (81 crystals)."}, "notes": ["HSE06, or a U, can also open a gap in a crystal that is really a metal, and an insulator's response then doesn't apply to it.", "The remaining notes are on the crystal's structure and ground state.", "The ground state's two gaps alone don't show whether spin–orbit coupling has inverted the bands."], "caution": "The crystal's structure or ground state is in some doubt; see the notes after the results.", "structure": {"cell": {"a": 3.322, "c": 20.622}, "sites": [["W", "1a", 0, 0, 0], ["W", "1b", "1/3", "2/3", 0.3075], ["Mo", "1a", 0, 0, 0.6442], ["Te", "1b", "1/3", "2/3", 0.5529], ["Te", "1b", "1/3", "2/3", 0.7355], ["Se", "1a", 0, 0, 0.2271], ["Se", "1a", 0, 0, 0.3879], ["S", "1b", "1/3", "2/3", 0.0734], ["S", "1b", "1/3", "2/3", 0.9266]], "relaxed_in": "r²SCAN+rVV10", "starting_structure": "a calculated one from the Alexandria database"}, "values": {"static_permittivity": null, "electronic_permittivity": null, "ionic_permittivity": null, "refractive_index": null, "principal_refractive_indices": null, "birefringence": null, "reflectance_below_the_gap": null, "electronic_polarisability_Å3_per_formula_unit": null, "static_permittivity_tensor": null, "electronic_permittivity_tensor": null, "born_charges_e": null, "infrared_active_frequencies_cm-1": null, "permittivity_that_each_adds": null, "other_optical_frequencies_cm-1": null, "highest_polar_longitudinal_frequency_cm-1": null}, "ground_state": {"method": "r²SCAN+rVV10", "program": "dft", "energy_above_hull_meV_per_atom": 70, "magnetic_order": "none"}, "notes_on_the_results": {"notes": ["No permittivity is given. In r²SCAN+rVV10 the crystal has no gap, so it screens a steady field completely.", "The crystal has no gap in r²SCAN+rVV10, and a separate run found one of 0.13 eV in HSE06. Band gap in HSE06, with spin–orbit coupling: 0.11 eV, against 0.13 eV without it. With it the least direct gap is 0.25 eV.", "The remaining notes are on the crystal's structure and ground state.", "The ground state's bands, in r²SCAN+rVV10, touch or overlap only slightly, and that functional can close a real gap."]}}